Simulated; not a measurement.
{"formula": "V3(P2O7)2", "space_group": "P-1", "property": "orbital make-up of the electronic states", "method": {"name": "r²SCAN+U+rVV10 (U = 1 eV on V), with Löwdin's projections of the states", "program": "our DFT code", "known_error": "In our tests on eleven compounds of Cr to Ni, VASP's U, which acts on other orbitals than our DFT code's, gave the d states 1 to 9 points more of the valence edge, in one made the lowest empty state another band's, and moved the d states' centre up by up to 0.4 eV and the anion's p down by up to 0.6 in the five where those were compared, while another choice of orbitals often changes a share by 10 to 60% of itself."}, "notes": ["Our DFT code projects the states on free atoms' orbitals, made orthogonal by Löwdin's method, and our own script averages over energy, so counts and shares are approximate.", "A shell's centre is the mean energy of the middle 80% of its filled states, over all its element's atoms, and its marks are the means around their 10% and 90% points. Its count includes its share of the bonds, so a formally empty shell has one too.", "Energies are from the valence-band top, and states are counted down to −12 eV. A shell may have gaps between its marks, so its centre is a mean and needn't be a level. Weight in a distant band can pull a mark far out, and the centre too.", "The U lowers the filled states of the shell that it acts on and raises the empty ones, so these figures depend on its size.", "The shares of the highest filled and the lowest empty state are means over any states that are degenerate with them. Those within 0.3 eV can differ, since a flatter band nearby can outweigh that state.", "The rest of the states lies in shells that aren't named, such as most elements' outer s, or in no orbital, as between the atoms. Most metals' empty p shells aren't projected on, so their neighbours' counts and shares take in part of that weight.", "The remaining notes are on the crystal's structure and ground state.", "In our tests on oxides, the gap in r²SCAN with a U missed measured ones by 0.5 eV on average, and was about as often too wide as too narrow.", "r²SCAN+U+rVV10 can choose the wrong magnetic order, or give one to a crystal that really has none."], "caution": "Some of these results are doubtful; see the notes after them.", "values": {"filled_shells": {"V 3d": {"electrons_per_atom": 3.2, "centre_eV": -2.24, "lower_mark_eV": -7.2, "upper_mark_eV": -0.2}, "P 3p": {"electrons_per_atom": 1.0, "centre_eV": -7.55, "lower_mark_eV": -10.2, "upper_mark_eV": -3.7}, "O 2p": {"electrons_per_atom": 4.9, "centre_eV": -5.36, "lower_mark_eV": -8.9, "upper_mark_eV": -2.4}}, "shares_within_0.3_eV_of_the_valence_band_top_percent": {"V 3d": 72, "O 2p": 24, "P 3p": 1, "the rest": 3}, "shares_within_0.3_eV_of_the_conduction_band_bottom_percent": {"V 3d": 81, "O 2p": 15, "P 3p": 1, "the rest": 3}, "shares_of_the_highest_filled_state_percent": {"V 3d": 71, "O 2p": 26, "P 3p": 1, "the rest": 2}, "shares_of_the_lowest_empty_state_percent": {"V 3d": 83, "O 2p": 14, "P 3p": 1, "the rest": 2}}, "structure": {"cell": {"a": 5.168, "b": 6.482, "c": 14.942, "alpha": 83.96, "beta": 79.67, "gamma": 73.89}, "sites": [["V", "2i", -0.047, 0.1833, 0.335], ["V", "2i", 0.1474, 0.799, 0.0866], ["V", "2i", 0.2836, 0.4319, 0.818], ["P", "2i", 0.1089, 0.6557, 0.3044], ["P", "2i", 0.2684, 0.2962, 0.0395], ["P", "2i", 0.4264, 0.8973, 0.8121], ["P", "2i", 0.3347, 0.3203, 0.4475], ["O", "2i", 0.0783, 0.4841, 0.7161], ["O", "2i", -0.0434, 0.8745, 0.3318], ["O", "2i", 0.0845, 0.4886, 0.092], ["O", "2i", 0.1176, 0.1285, 0.0359], ["O", "2i", 0.2418, 0.1228, 0.8321], ["O", "2i", 0.2678, 0.7567, 0.7818], ["O", "2i", 0.3677, 0.7946, 0.5842], ["O", "2i", 0.1671, 0.1784, 0.4225], ["O", "2i", 0.2622, 0.3991, 0.5391], ["O", "2i", 0.2987, 0.1106, 0.2394], ["O", "2i", 0.311, 0.6706, 0.2123], ["O", "2i", 0.2997, 0.5248, 0.3695], ["O", "2i", 0.4115, 0.3615, 0.9464], ["O", "2i", 0.4697, 0.7978, 0.9134]], "relaxed_in": "r²SCAN+U+rVV10 (U = 1 eV on V)", "starting_structure": "a calculated one from the Materials Project"}, "ground_state": {"method": "r²SCAN+U+rVV10", "program": "our DFT code", "energy_above_hull_meV_per_atom": 94, "magnetic_order": "antiferromagnetic", "kind_of_order_is_decided_in_this_method": false}, "notes_on_the_results": {"notes": ["What a shell has below the lowest energy that is counted, as in the 2s bands of N, O and F, is left out, so its count can be short. That limit may run through a band here, so the marks and centres of P 3p may depend on it.", "The remaining notes are on the crystal's structure and ground state.", "The crystal's relaxation moved far from the starting structure.", "Another structure of this formula, one built by analogy with a form of Mn₃P₄O₁₄, in space group P-1 too but with its atoms arranged differently, lies 5 meV per atom below the crystal.", "The magnetic order is undecided, since the lowest states are too close to rank with confidence.", "The electrons with a U may settle in several states, and this is the lowest that a search found in this cell."]}, "run_times": {"this_property": ["Our DFT code, r²SCAN+U+rVV10 single point with density of states (42 atoms, 90 k-points, 432-point k-mesh for the density of states, spin-polarised): 19 min on 16 vCPUs (Intel Xeon)."]}}